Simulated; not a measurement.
{"formula": "PrHo3S6", "space_group": "P2_1/m", "property": "point defect", "of": {"defect": "Zr on Ho's site", "site": ["Ho", "2e", 0.1615, 0.25, 0.5871]}, "method": {"name": "DD-RSH-CAM supercell at one k-point, with the atoms held where r²SCAN left them after a search in PBEsol, and corrected for its size", "program": "VASP 6.6.1, with our DFT code for the band gap and the permittivities, and pydefect 0.10.1 for the correction", "known_error": "Seventeen donors' levels were 0.19 eV from measured ones on average, but the six deeper than 0.1 eV were 0.4 off and the worst 1.7."}, "notes": ["The remaining notes are on the crystal's structure and ground state.", "Pr and Ho are calculated as trivalent, with their 4f electrons held in the core, so those moments and levels are left out. Their PAW files are pslibrary's, regenerated with an added f projector that was set by agreement with VASP.", "The gap in r²SCAN is typically 20 to 30% too narrow, by our tests."], "caution": "Some of these results are doubtful; see the notes after them.", "values": {"stable_charges": null, "transition_levels": null}, "structure": {"cell": {"a": 11.043, "b": 3.979, "c": 11.321, "beta": 108.8}, "sites": [["Pr", "2e", 0.0497, 0.25, 0.1954], ["Ho", "2e", 0.1615, 0.25, 0.5871], ["Ho", "2e", 0.4421, 0.25, 0.3328], ["Ho", "2e", 0.6797, 0.25, 0.0019], ["S", "2e", 0.1195, 0.25, 0.9635], ["S", "2e", 0.3943, 0.25, 0.558], ["S", "2e", 0.4778, 0.25, 0.1115], ["S", "2e", 0.7332, 0.25, 0.7715], ["S", "2e", 0.8024, 0.25, 0.2514], ["S", "2e", 0.918, 0.25, 0.5928]], "relaxed_in": "r²SCAN", "starting_structure": "a calculated one from the Materials Project"}, "ground_state": {"method": "r²SCAN", "program": "our DFT code", "energy_above_hull_meV_per_atom": 0, "magnetic_order_without_4f_moments": "none"}, "notes_on_the_results": {"notes": ["Charges from +1 to −1 were calculated, in a supercell of 60 atoms whose images lie 11.0 Å apart. There, at one mean-value k-point, away from Γ, VASP relaxed 13 defect structures with PBEsol, and then, with r²SCAN, the best at each charge that the defect held. A relaxation stops, often at its first step in the second functional, once it is predicted to gain under 4 meV more in the first or 8 meV in the second, and that gain is counted. One that runs out of steps may have up to 50 meV left. The size correction (after Kumagai and Oba) uses a static permittivity of 14.3 to 17.0 by axis. Of three sites it is on the one that is lowest at a charge of +1, by 0.04 and 0.12 eV in PBEsol. Its other charges were started only there, and on another site its levels may differ.", "VASP then ran DD-RSH-CAM on three of the defect's structures and on the perfect cell, with the atoms held. Those are the states that were stable in r²SCAN or might become so, with any other spin that lay lowest in PBEsol but that neither of the two could hold, and the hybrid hasn't tested any other charge. The valence-band top is the perfect cell's highest level, moved by r²SCAN's step from its k-point to the true top, and the gap of 2.1 eV is DD-RSH-CAM's by our DFT code. The 4f electrons of Pr and Ho are held in the core, so any band edge, level or trapping that they would bring is left out. DD-RSH-CAM's share of exact exchange falls from 100% at short range to 16% at long range, which is the inverse of the crystal's electronic permittivity, and is half way between at 0.4 Å.", "Its levels in DD-RSH-CAM aren't settled, since at a charge of 0 and −1 a carrier has a wide orbital, which in so small a cell gains up to 0.3 eV too much by exchange with itself.", "Counting from the valence-band top, the study from r²SCAN's energies, in HSE06's gap of 1.8 eV, has (+1/0) shallow, about 0.039 eV from the conduction-band bottom by a hydrogen-like model.", "These further numbers aren't settled. By DD-RSH-CAM's own states, at +1, 0 and −1, (+1/0) lies 0.20 eV below the conduction-band bottom, and (0/−1) lies 0.02 eV below the conduction-band bottom. The energy of so spread an electron depends on the cell. At its one k-point, the perfect crystal's lowest empty level lies 0.23 eV above the conduction-band bottom, and the electron gains up to 0.25 eV by exchange with itself."]}, "run_times": {"this_property": ["Our DFT code, r²SCAN DFPT permittivity and Born charges with their ground state (20 atoms, 48 k-points, 336-point k-mesh for the field's response in a reduced basis): 8.5 min on 16 vCPUs (AMD EPYC).", "Our DFT code, RPA@r²SCAN dielectric matrix at one q-point with its ground state (20 atoms, 2 k-points, 1,964 empty bands, 150 eV screening cutoff): 3.3 min on 16 vCPUs (Intel Xeon).", "Our DFT code, DD-RSH-CAM single point (20 atoms, 36 k-points): 17 min on 32 vCPUs (Intel Xeon).", "Our DFT code, r²SCAN single point (20 atoms, 20 k-points): 22 s on 4 vCPUs (Intel Xeon).", "Our DFT code, HSE06 single point (20 atoms, 36 k-points): 8.8 min on 32 vCPUs (Intel Xeon).", "Our DFT code, r²SCAN single point with band energies (20 atoms, 48 k-points, bands at 4 k-points): 11 s on 16 vCPUs (Intel Xeon).", "Our DFT code, r²SCAN DFPT Γ-point phonons, permittivity and Born charges with their ground state (20 atoms, 48 k-points, 336-point k-mesh for the field's response in a reduced basis): 14 min on 16 vCPUs (AMD EPYC).", "pydefect, finite-size charge corrections, 16 runs: 1 to 3 s each on 4 vCPUs (AMD EPYC), summing to 40 s.", "Its runs, timed or not, include those on the perfect crystal, and the semilocal search for the defect's structures."]}}